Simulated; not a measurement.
{"material": "Al0.67Sc0.33N with Ga on 16.7% of the cation sites, as a (0001) film at +1% biaxial strain", "wanted": "its permittivity, stiffness and piezoelectric constants", "series": ["Al0.67Sc0.33N with 8 X on cation sites, in a cell of 48 formula units, as a film at +1% strain: the element X changes", "Al0.67Sc0.33N with n Ga on cation sites, in a cell of 48 formula units, as a film at +1% strain: the number n changes", "Al0.67Sc0.33N with 8 Ga on cation sites, in a cell of 48 formula units, as a film: the strain changes"], "method": "Plane-wave PAW DFT in our DFT code, at 0 K, in a neutral periodic cell of 48 formula units, Al24Sc16Ga8N48, with a smooth cutoff centred at 570 eV (510 in HSE06). Structures were searched with the learned potential PET-MAD, and relaxed on the forces of r²SCAN+rVV10. The cations are in one fixed quasi-random arrangement. The film is a bulk cell with no surfaces, whose plane is held at this strain from the same composition's stress-free wurtzite phase (positive is tensile). Its height is free. Values in r²SCAN, PBEsol and LDA are each relaxed again in that functional, on its own lattice. Gaps are between the last filled and the first empty level on four k-points that include Γ, after a search for lower electronic states, and HSE06's are on the r²SCAN+rVV10 structures. Optical permittivities and Born charges are by perturbation theory, on k-points that our DFT code refines. The ions' harmonic response, the stiffness and the Berry phases are by finite differences on the k-point (¼, ¼, ¼).", "definitions": "Permittivities are relative and at fixed strain, stiffnesses are at fixed field, and piezoelectric constants are the proper ones. All are those of one domain, with no part from moving walls, hopping defects or a change of phase. Axis 3 is c, from a cation to the anion that it bonds along c, and the tensors are averaged about it. d33f = e33/C33 and e31f = e31 − e33·C13/C33 are a clamped film's, kt² = e33²/(e33² + ε₀·ε33·C33), and the sound speed is the longitudinal one at open circuit. Stiffnesses are the slopes of the stress in the strained state, and C13 is that of σ3. The effective polar frequency is that at which one vibration with all the Born charges' strength would give the ions' part of the permittivity. The shifts are means along axis 3, for a field or a strain along it, and linearity is tested only there. Coordinations are Hoppe's effective ones.", "known_errors": ["Mean errors of r²SCAN+rVV10 against measurements at room temperature, with marks that were set beforehand: undoped wurtzites' stiffness, 5% on 15 values (mark 10%); undoped wurtzites' piezoelectric constants, 17% on 6 values (mark 20%); undoped wurtzites' static permittivity, 8% on 5 values (mark 15%); AlScN's stiffness, 5% on 14 values (mark 10%) and 8% on 6 changes with doping (mark 50%); AlScN's piezoelectric constants e, 10% on 11 values (mark 20%) and 22% on 2 changes with doping (mark 50%); AlScN's piezoelectric constants d, 13% on 7 values (mark 30%); d33 in wurtzite alloys other than AlScN, 57% on 4 values (mark 30%), which misses; their gain in d33, 37% on 6 changes with doping (mark 50%); AlN alloys' coupling, 36% on 7 values (mark 30%) and 65% on 2 changes with doping (mark 50%), which misses; AlN alloys' sound speed, 6% on 5 values (mark 7%) and 20% on 3 changes with doping (mark 50%); AlN alloys' static permittivity, 19% on 8 values (mark 20%); wurtzites' optical permittivity, 12% on 11 values (mark 10%) and 37% on 5 changes with doping (mark 50%), which misses.", "For AlN and its alloys alone, the sizes were off by these amounts: static permittivity −35 to +15% (9 values); constants e −13 to +24% (14 values); constants d −22 to +28% (9 values); coupling −4 to +94% (7 values); stiffness −16 to +14% (19 values); optical permittivity −6 to −3% (3 values).", "Most alloys' measured values are films' or resonators', and laboratories differ by up to about half, so that error may not all be the method's. Strained films, GaN's piezoelectric constants and hosts other than AlN, GaN and ZnO weren't checked against measurements.", "Against denser k-meshes, in three alloys, the semilocal permittivities, stiffnesses and e33 moved by 0.2% at most, and the shears' e by under 2%.", "In 8 polar cells VASP, along our DFT code's patterns of shifts, differed on average by 12.6% in the ions' part of ε33, 1.2% in e33 and 0.3% in C33.", "In 12 nitride alloys, the standard deviation between two or three quasi-random arrangements was 0 to 8% in e33, 1 to 12% in d33f and 0 to 5% in ε33."], "phases": {"wurtzite": {"static_permittivity_33": {"r²SCAN+rVV10": 13.94, "r²SCAN": 13.89, "PBEsol": 14.95, "LDA": 14.8}, "static_permittivity_11": {"r²SCAN+rVV10": 9.89, "r²SCAN": 9.94, "PBEsol": 10.46, "LDA": 10.24}, "optical_permittivity_33": {"r²SCAN+rVV10": 5.43, "r²SCAN": 5.41, "PBEsol": 5.95, "LDA": 5.89}, "optical_permittivity_11": {"r²SCAN+rVV10": 5.18, "r²SCAN": 5.16, "PBEsol": 5.63, "LDA": 5.58}, "e33_C_per_m2": {"r²SCAN+rVV10": 2.71, "r²SCAN": 2.59, "PBEsol": 2.84, "LDA": 3.02}, "e31_C_per_m2": {"r²SCAN+rVV10": -0.68, "r²SCAN": -0.64, "PBEsol": -0.71, "LDA": -0.76}, "e15_C_per_m2": {"r²SCAN+rVV10": -0.19, "r²SCAN": -0.17, "PBEsol": -0.2, "LDA": -0.21}, "d33f_pm_per_V": {"r²SCAN+rVV10": 13.99, "r²SCAN": 13.19, "PBEsol": 16.45, "LDA": 17.18}, "e31f_C_per_m2": {"r²SCAN+rVV10": -2.49, "r²SCAN": -2.3, "PBEsol": -2.79, "LDA": -3.09}, "thickness_coupling_kt2_percent": {"r²SCAN+rVV10": 23.5, "r²SCAN": 21.8, "PBEsol": 26.1, "LDA": 28.4}, "C33_GPa": {"r²SCAN+rVV10": 193, "r²SCAN": 197, "PBEsol": 173, "LDA": 176}, "C11_GPa": {"r²SCAN+rVV10": 298, "r²SCAN": 296, "PBEsol": 283, "LDA": 298}, "C12_GPa": {"r²SCAN+rVV10": 144, "r²SCAN": 139, "PBEsol": 141, "LDA": 152}, "C13_GPa": {"r²SCAN+rVV10": 129, "r²SCAN": 126, "PBEsol": 126, "LDA": 135}, "C44_GPa": {"r²SCAN+rVV10": 103, "r²SCAN": 102, "PBEsol": 97, "LDA": 102}, "sound_speed_along_c_km_per_s": {"r²SCAN+rVV10": 8.14, "r²SCAN": 8.14, "PBEsol": 7.83, "LDA": 7.92}, "gap_eV": {"r²SCAN+rVV10": 3.47, "r²SCAN": 3.52, "PBEsol": 2.99, "LDA": 2.93, "HSE06": 4.33}, "lattice_constants_A": {"r²SCAN+rVV10": [3.302, 4.986], "r²SCAN": [3.305, 5.005], "PBEsol": [3.306, 4.97], "LDA": [3.282, 4.912]}, "what_explains_them_in_r²SCAN+rVV10": {"c_over_a": 1.51, "mean_u": 0.3982, "least_and_most_buckling_of_a_column_A": [0.32, 0.62], "volume_per_cation_site_A3": 23.54, "density_g_per_cm3": 3.816, "by_element": {"Al": {"coordination": 4.0, "bond_A": 1.912, "bader_charge_e": 2.49, "born_charge_11_33_e": [2.65, 2.75], "shift_against_N_pm_per_MV_per_cm": 0.28, "shift_against_N_pm_per_percent_of_strain": 1.16}, "Sc": {"coordination": 4.0, "bond_A": 2.085, "bader_charge_e": 1.89, "born_charge_11_33_e": [3.0, 3.32], "shift_against_N_pm_per_MV_per_cm": 0.5, "shift_against_N_pm_per_percent_of_strain": 2.46}, "Ga": {"coordination": 4.0, "bond_A": 1.971, "bader_charge_e": 1.63, "born_charge_11_33_e": [2.67, 2.89], "shift_against_N_pm_per_MV_per_cm": 0.33, "shift_against_N_pm_per_percent_of_strain": 1.01}, "N": {"coordination": 3.8, "bond_A": 1.963, "bader_charge_e": -2.15, "born_charge_11_33_e": [-2.77, -2.96]}}, "mean_stress_in_the_plane_GPa": 2.8, "effective_polar_frequency_11_33_per_cm": [584, 463], "ions'_part_of_the_permittivity_33": {"linear": 8.51, "between fields of ±1 MV/cm": 8.5}, "with_the_ions_clamped": {"e33_C_per_m2": -0.53, "C33_GPa": 352}, "ions'_part_of_e33_C_per_m2": {"linear": 3.24, "between strains of ±0.5%": 3.24}}}}, "changes": {"from": "Al0.67Sc0.33N with Ga on 16.7% of the cation sites, as a (0001) film at 0% biaxial strain", "the wurtzite phase's static permittivity along c": {"r²SCAN+rVV10": 0.89, "r²SCAN": 0.86, "PBEsol": 1.04, "LDA": 1.08, "methods_agree_on_the_sign": "yes"}, "the wurtzite phase's e33, in C/m²": {"r²SCAN+rVV10": 0.37, "r²SCAN": 0.36, "PBEsol": 0.41, "LDA": 0.42, "methods_agree_on_the_sign": "yes"}, "the wurtzite phase's d33 with its plane clamped, in pm/V": {"r²SCAN+rVV10": 3.2, "r²SCAN": 3.05, "PBEsol": 4.12, "LDA": 4.21, "methods_agree_on_the_sign": "yes"}, "the wurtzite phase's thickness coupling kt², in %": {"r²SCAN+rVV10": 5.6, "r²SCAN": 5.4, "PBEsol": 6.5, "LDA": 6.7, "methods_agree_on_the_sign": "yes"}, "the wurtzite phase's C33, in GPa": {"r²SCAN+rVV10": -24, "r²SCAN": -23, "PBEsol": -24, "LDA": -24, "methods_agree_on_the_sign": "yes"}}, "r²SCAN+rVV10_structure_of_the_wurtzite_phase": {"cell_A": [[9.907, 0.0, 0.0], [0.0, 11.44, 0.0], [0.0, 0.0, 9.971]], "fractional_positions": {"Al": "0.9995 0.0099 0.0020; 0.1661 0.2425 0.0030; 0.9975 0.1597 0.2516; 0.9943 0.0071 0.5044; 0.9941 0.1681 0.7544; 0.1573 0.9260 0.2563; 0.9905 0.4948 0.5097; 0.9968 0.6705 0.7465; 0.1595 0.9214 0.7507; 0.3333 0.1676 0.2612; 0.5057 0.4065 0.2621; 0.5109 0.2483 0.5014; 0.3403 0.4962 0.0108; 0.5003 0.7480 0.0013; 0.5094 0.9198 0.2572; 0.5122 0.7500 0.5046; 0.5040 0.9125 0.7484; 0.8334 0.2437 0.0024; 0.6694 0.1610 0.2568; 0.8323 0.2486 0.5036; 0.6739 0.1643 0.7497; 0.8367 0.9227 0.2556; 0.6762 0.5004 0.5030; 0.8398 0.9237 0.7498", "Sc": "0.1609 0.4103 0.2364; 0.9977 0.4975 0.9821; 0.1612 0.7558 0.9991; 0.1580 0.7548 0.4915; 0.3327 0.9986 0.0023; 0.5009 0.2521 0.9995; 0.3363 0.9974 0.4851; 0.3299 0.1643 0.7342; 0.5053 0.4172 0.7380; 0.3385 0.6722 0.2421; 0.3310 0.4955 0.4855; 0.3335 0.6689 0.7465; 0.6693 0.9998 0.9929; 0.8319 0.4106 0.2455; 0.8344 0.7573 0.9901; 0.6697 0.6687 0.2437", "Ga": "0.1531 0.2529 0.5013; 0.1642 0.4133 0.7574; 0.9935 0.6719 0.2571; 0.6729 0.9995 0.5056; 0.8309 0.4112 0.7529; 0.6599 0.4964 0.0035; 0.8287 0.7519 0.5065; 0.6721 0.6689 0.7549", "N": "0.9976 0.0022 0.1938; 0.1652 0.2294 0.1947; 0.9902 0.1656 0.4426; 0.1444 0.4157 0.4444; 0.9993 0.0073 0.6942; 0.1468 0.2528 0.6968; 0.9993 0.1717 0.9456; 0.1820 0.4069 0.9625; 0.9948 0.5132 0.1881; 0.1578 0.7634 0.2142; 0.9845 0.6550 0.4548; 0.1480 0.9301 0.4437; 0.9978 0.5025 0.7064; 0.1535 0.7589 0.7049; 0.9992 0.6680 0.9329; 0.1534 0.9295 0.9415; 0.3363 0.0008 0.2235; 0.5019 0.2435 0.2122; 0.3354 0.1820 0.4560; 0.5190 0.4101 0.4556; 0.3336 0.9835 0.6988; 0.5163 0.2403 0.6923; 0.3250 0.1692 0.9430; 0.4949 0.4246 0.9453; 0.3475 0.4888 0.2090; 0.5045 0.7675 0.1890; 0.3465 0.6765 0.4554; 0.5182 0.9080 0.4459; 0.3214 0.4950 0.6926; 0.5140 0.7542 0.6935; 0.3399 0.6592 0.9668; 0.4994 0.9022 0.9370; 0.6696 0.0010 0.2049; 0.8334 0.2326 0.1927; 0.6712 0.1663 0.4477; 0.8328 0.4117 0.4567; 0.6702 0.9993 0.7054; 0.8338 0.2448 0.6941; 0.6767 0.1716 0.9382; 0.8197 0.4041 0.9519; 0.6539 0.4906 0.1991; 0.8412 0.7655 0.1986; 0.6671 0.6630 0.4525; 0.8391 0.9195 0.4482; 0.6816 0.5080 0.6921; 0.8370 0.7584 0.7060; 0.6572 0.6621 0.9541; 0.8488 0.9303 0.9371"}}, "run_times": ["one phase's search with PET-MAD, and its r²SCAN+rVV10 relaxations in our DFT code, 2 runs (96 atoms): 183 to 266 s each on 4 vCPUs (AMD EPYC).", "one phase's r²SCAN+rVV10 relaxations in our DFT code as a clamped film, with starts and steps from PET-MAD (96 atoms): 96 s on 8 vCPUs (AMD EPYC).", "r²SCAN+rVV10 relaxations and responses to fields and strains, for 1 phase, in our DFT code (96 atoms): 640 s on 16 vCPUs (AMD EPYC).", "the phases relaxed again in r²SCAN, in our DFT code, with steps from PET-MAD (96 atoms): 50 s on 8 vCPUs (AMD EPYC).", "r²SCAN relaxations and responses to fields and strains, for 1 phase, in our DFT code (96 atoms): 570 s on 16 vCPUs (AMD EPYC).", "the phases relaxed again in PBEsol, in our DFT code, with steps from PET-MAD (96 atoms): 47 s on 8 vCPUs (AMD EPYC).", "PBEsol relaxations and responses to fields and strains, for 1 phase, in our DFT code (96 atoms): 281 s on 16 vCPUs (AMD EPYC).", "the phases relaxed again in LDA, in our DFT code, with steps from PET-MAD (96 atoms): 46 s on 8 vCPUs (AMD EPYC).", "LDA relaxations and responses to fields and strains, for 1 phase, in our DFT code (96 atoms): 358 s on 16 vCPUs (AMD EPYC).", "HSE06 single points in our DFT code, with a search for lower electronic states (96 atoms): 12 s on one H200."]}